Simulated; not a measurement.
{"formula": "CsRb2PbBr5", "space_group": "Immm", "property": "relaxed structure and formation energy", "method": {"name": "r²SCAN+rVV10", "program": "dft"}, "notes": ["A learned potential took the relaxation's first steps, and DFT finished it. No distortion of lower symmetry was looked for, except any that an order of spins or orbitals brings, so the crystal may be unstable against one.", "The values with spin–orbit coupling rest on a further run, with no atom moved. All the others leave it out. In our tests on four compounds of Pb, formation energies lay 0.12 eV per atom below measured enthalpies on average without the coupling, and 0.03 below with it.", "The hull is built from a list of measured and predicted phases of these elements, in the same method. Most of those were relaxed by a learned potential and then loosely by DFT, which in a few left the potential's cell as it was.", "Without spin–orbit coupling, which lowers free atoms of Tl, Pb, Bi and Po, the cohesive energy is too high.", "A label such as Br1 counts that element's sites, in the structure's order.", "The formation energy is relative to bcc Cs, bcc Rb, fcc Pb and solid Br₂.", "Our list of phases has no other structure of this formula, so none was compared.", "Without spin–orbit coupling, the gap in r²SCAN+rVV10 of a halide of Tl or Pb is typically about 10% too narrow.", "With spin–orbit coupling a gap in r²SCAN+rVV10 is usually too narrow, so it needn't be nearer the real one than the gap without."], "values": {"formation_energy_eV_per_atom": -1.66, "energy_above_hull_meV_per_atom": 55, "cohesive_energy_eV_per_atom": 3.1, "band_gap_eV": 3.03, "gap_is_direct": false, "least_direct_gap_eV": 3.12, "density_g_per_cm3": 3.98, "volume_Å3_per_atom": 42.18, "magnetic_order": "none", "formation_energy_with_spin_orbit_eV_per_atom": -1.628, "band_gap_with_spin_orbit_eV": 2.4, "least_direct_gap_with_spin_orbit_eV": 2.49, "dimensions_of_bonding": 3, "is_polar": false, "nearest_neighbours_Å": {"Pb–Br": 2.86, "Rb–Br": 3.35, "Cs–Br": 4.01}, "neighbours": {"Cs": "10 Br (2 at 4.01 and 8 at 4.11 Å)", "Rb": "7 Br (2 at 3.35, 1 at 3.36 and 4 at 3.70 Å)", "Pb": "6 Br (2 at 2.86 and 4 at 3.00 Å) [PbBr₆ octahedron, angles 86 to 94°]", "Br1": "2 Pb at 2.86 Å (180° apart), 2 Rb at 3.36 Å and 2 Cs at 4.01 Å", "Br2": "1 Pb at 3.00 Å, 3 Rb (1 at 3.35 and 2 at 3.70 Å) and 2 Cs at 4.11 Å"}, "lowest_mixture_of_other_formulas": [{"formula": "Rb4PbBr6", "space_group": "R-3c", "share_of_atoms": 0.466, "formation_energy_eV_per_atom": -1.75, "structure_is_from": "the Materials Project"}, {"formula": "Cs3RbPbBr6", "space_group": "R-3c", "share_of_atoms": 0.407, "formation_energy_eV_per_atom": -1.798, "structure_is_from": "our own calculations"}, {"formula": "RbPb2Br5", "space_group": "I4/mcm", "share_of_atoms": 0.127, "formation_energy_eV_per_atom": -1.324, "structure_is_from": "the Materials Project"}], "energy_above_that_mixture_meV_per_atom": 55}, "structure": {"cell": {"a": 5.715, "b": 8.024, "c": 16.556}, "sites": [["Cs", "2a", 0, 0, 0], ["Rb", "4j", 0.5, 0, 0.2968], ["Pb", "2c", 0.5, 0.5, 0], ["Br", "2d", 0.5, 0, 0.5], ["Br", "8l", 0, 0.254, 0.3671]], "relaxed_in": "r²SCAN+rVV10", "before_relaxation": {"source": "a calculated one from the Alexandria database", "space_group": "Immm", "cell": {"a": 5.84, "b": 8.295, "c": 16.813}, "sites": [["Cs", "2a", 0, 0, 0], ["Rb", "4j", 0.5, 0, 0.2949], ["Pb", "2c", 0.5, 0.5, 0], ["Br", "2d", 0.5, 0, 0.5], ["Br", "8l", 0, 0.2504, 0.3677]]}}, "notes_on_the_results": {"notes": ["Through its 6 Br, Pb shares corners with 2 Pb (Pb–Br–Pb 180°). That count leaves out Cs and Rb.", "No moments survive from a start with parallel spins.", "The band gap is indirect, from the zone-boundary point k = (0.5, 0.5, 0) to the zone-boundary point k = (0.5, 0, 0.5). The least direct gap lies at the zone-boundary point k = (0.5, 0.5, 0). Here k is in the reciprocal axes of the conventional cell."], "on_the_method": {"known_error": "On compounds with a large volume per atom in our tests, it missed measured formation enthalpies by 0.06 eV per atom and volumes by 1.7% on average. Its competing phases and elements may have used any of our builds. Put on one zero, their energies agreed within 0.13 meV per atom in nine of ten, but about one magnetic run in fifty ended in another state."}}, "run_times": {"relaxation_and_ground_state": ["The learned potential PET-MAD, first guess at the structure, which DFT may not use (9 atoms): 15 s on 4 vCPUs (AMD EPYC).", "r²SCAN+rVV10 single point, 2 runs (9 atoms): 10 s (16 k-points) and 20 s (24 k-points, spin-polarised) on 4 vCPUs (Intel Xeon).", "r²SCAN+rVV10 relaxation (9 atoms, 24 k-points, 5 steps): 21 s on 4 vCPUs (Intel Xeon).", "r²SCAN+rVV10 relaxation (9 atoms, 120 k-points, 2 steps): 10 s on 16 vCPUs (Intel Xeon).", "r²SCAN+rVV10 single point with band energies (9 atoms, 24 k-points, bands at 60 k-points): 11 s on 16 vCPUs (Intel Xeon).", "r²SCAN+rVV10 single point with band energies, 2 runs (9 atoms, 24 k-points): 17 s (bands at 11 k-points) and 22 s (bands at 34 k-points) on 4 vCPUs (Intel Xeon).", "r²SCAN+rVV10+SOC single point with band energies, 2 runs (9 atoms, 16 k-points): 6 s (with a search for the band edges over many further k-points) and 8 s (bands at 11 k-points) on 16 vCPUs.", "Together these used 16 vCPU-minutes."]}}